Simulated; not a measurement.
{"formula": "MgTiO3", "space_group": "R-3", "property": "effective masses", "method": {"name": "r²SCAN without spin–orbit coupling or phonons, as the bare bands' conductivity masses, averaged over each edge's carriers at 300 K", "program": "The DFT code and BoltzTraP2 26.3.1"}, "notes": ["A carrier's mass is the harmonic mean over directions.", "The distance to the next band is the least at one k-point, among the states within 0.1 eV of the edge.", "Coordinates of k are in the reciprocal axes of the conventional cell.", "The remaining notes are on the crystal's structure and ground state.", "In a wide-gap oxide of Ti, V, Nb, Ta, Mo or W, the gap in r²SCAN is typically 0 to 15% below the measured edge of absorption, by our tests."], "caution": "Some of these results are doubtful; see the notes after them.", "structure": {"cell": {"a": 5.054, "c": 13.879}, "sites": [["Mg", "6c", 0, 0, 0.1454], ["Ti", "6c", 0, 0, 0.356], ["O", "18f", 0.0177, 0.3717, 0.92]], "relaxed_in": "r²SCAN", "starting_structure": "a measured one from the Crystallography Open Database"}, "values": {"electron_mass_mₑ": 5.2, "electron_masses_by_direction_mₑ": {"in the ab plane": 4.1, "along c": 13}, "electron_density_of_states_mass_mₑ": 18, "effective_density_of_conduction_states_at_300_K_per_cm3": 2e+21, "conduction_bottom_at": "near k = (0.17, 0.33, 0.46)", "distance_to_the_next_conduction_band_eV": 0.03, "hole_mass_mₑ": 4.0, "hole_masses_by_direction_mₑ": {"in the ab plane": 3.7, "along c": 5.0}, "hole_density_of_states_mass_mₑ": 15, "effective_density_of_valence_states_at_300_K_per_cm3": 1.5e+21, "valence_top_at": "near k = (0.43, −0.41, 0.33)", "distance_to_the_next_valence_band_eV": 0.0}, "ground_state": {"method": "r²SCAN", "program": "dft", "energy_above_hull_meV_per_atom": 0, "magnetic_order": "none"}, "notes_on_the_results": {"notes": ["HSE06 puts the valence top at Γ, so the holes' masses may differ from these."], "on_the_method": {"known_error": "We have no test on bands as narrow as its electrons' and holes', whose masses depend strongly on the functional, and whose real carriers often hop as small polarons."}}, "run_times": {"this_property": ["r²SCAN single point with band energies, 2 runs (10 atoms, 98 k-points): 2 s (bands at 2 k-points) and 4 s (bands at 90 k-points) on 4 vCPUs (AMD EPYC).", "r²SCAN single point with band energies, 4 runs (10 atoms, 98 k-points): from 3 s (bands at 292 k-points) to 6 s (bands at 263 k-points) on 16 vCPUs (AMD EPYC), summing to 18 s.", "BoltzTraP2, band interpolation and Boltzmann transport (10 atoms, 7 bands, 605 irreducible k-points): 19 s on 4 vCPUs (AMD EPYC).", "Together these used 6.5 vCPU-minutes."]}}